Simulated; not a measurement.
{"formula": "ZnNiFe4O8", "space_group": "R3m", "property": "electronic permittivity and Born charges", "method": {"name": "HSE06 perturbation theory, with the ions held, on the structure from r²SCAN+U (U = 2.4 eV on Ni and 2.5 eV on Fe), in its magnetic order", "program": "dft", "known_error": "In our tests of HSE06 on 15 magnetic insulators, beside four in which it gave no value or didn't finish, the electronic permittivity was typically 6% from the measured one, and no crystal's mean error was much over 10%, except in two compounds of Eu, whose values were 20 and 51% too high."}, "notes": ["The indices and the reflectance, at normal incidence, hold well below the gap and above the vibrations, and the polarisability is by Clausius and Mossotti's relation. A single permittivity is a mean over directions, and the single index and the reflectance follow from the mean electronic permittivity. The principal indices are listed lowest first, and the birefringence is their spread.", "Tensors have x along a and y in the plane of a and b, and a Born tensor is that of the atom at its site's listed position, with a row for each direction of the field. An element's sites are numbered in the structure's order.", "The structure's stability wasn't tested in HSE06.", "The remaining notes are on the crystal's structure and ground state.", "In our tests on oxides, the gap in r²SCAN with a U missed measured ones by 0.5 eV on average, and was about as often too wide as too narrow.", "r²SCAN+U can choose the wrong magnetic order, or give one to a crystal that really has none."], "values": {"electronic_permittivity": 5.02, "refractive_index": 2.24, "principal_refractive_indices": [2.195, 2.262, 2.262], "birefringence": 0.067, "reflectance_below_the_gap": 0.146, "electronic_polarisability_Å3_per_formula_unit": 20.3, "electronic_permittivity_tensor": [[5.12, 0, 0], [0, 5.12, 0], [0, 0, 4.82]], "born_charges_e": [{"site": "Zn", "mean": 2.4, "tensor": [[2.35, 0, 0], [0, 2.35, 0], [0, 0, 2.5]]}, {"site": "Ni", "mean": 1.79, "tensor": [[1.55, 0, 0], [0, 1.55, 0], [0, 0, 2.25]]}, {"site": "Fe1", "mean": 3.36, "tensor": [[3.33, 0, 0], [0, 3.33, 0], [0, 0, 3.42]]}, {"site": "Fe2", "mean": 3.61, "tensor": [[4.07, -0.28, -0.42], [-0.28, 3.74, 0.24], [-0.29, 0.17, 3.02]]}, {"site": "O1", "mean": -2.25, "tensor": [[-2.19, 0, 0], [0, -2.19, 0], [0, 0, -2.38]]}, {"site": "O2", "mean": -2.51, "tensor": [[-2.21, 0, 0], [0, -2.21, 0], [0, 0, -3.12]]}, {"site": "O3", "mean": -2.38, "tensor": [[-2.75, 0.29, 0.53], [0.29, -2.41, -0.31], [0.36, -0.21, -1.97]]}, {"site": "O4", "mean": -2.16, "tensor": [[-2.26, -0.02, 0.28], [-0.02, -2.28, -0.16], [0.15, -0.09, -1.94]]}]}, "structure": {"cell": {"a": 5.959, "c": 14.468}, "sites": [["Zn", "3a", 0, 0, 0], ["Ni", "3a", 0, 0, 0.3774], ["Fe", "3a", 0, 0, 0.7553], ["Fe", "9b", 0.1647, 0.8353, 0.2118], ["O", "3a", 0, 0, 0.136], ["O", "3a", 0, 0, 0.6224], ["O", "9b", 0.1596, 0.8404, 0.4655], ["O", "9b", 0.1783, 0.8217, 0.9555]], "relaxed_in": "r²SCAN+U (U = 2.4 eV on Ni and 2.5 eV on Fe)", "starting_structure": "a calculated one from the Materials Project"}, "ground_state": {"method": "r²SCAN+U", "program": "dft", "energy_above_hull_meV_per_atom": 8, "magnetic_order": "ferrimagnetic"}, "run_times": {"this_property": ["HSE06 single point (14 atoms, 3×3×3 k-mesh, spin-polarised): 22 s on 16 vCPUs (AMD EPYC).", "HSE06 DFPT permittivity and Born charges with their ground state (14 atoms, 3×3×3 k-mesh, further k-points of its own for the field's response, spin-polarised): 4.3 min on 16 vCPUs (AMD EPYC).", "Together these used 75 vCPU-minutes."]}}